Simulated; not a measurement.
{"material": "an amorphous solid of 47.7% Li₂O, 52.3% B₂O₃ by moles", "nominal_atomic_percent": {"B": 25.85, "Li": 23.58, "O": 50.57}, "how_its_cells_were_made": "The learned potential PET-MAD-S 1.6 cooled 6 melts of about 101 atoms (starting temperature 1800 to 2400 K) at 49 to 65 K/ps, with its pressure corrected to DFT's, to 45% of their starting temperature, and then to 300 K in a few ps. VASP, in r²SCAN+rVV10 without spin, then relaxed each glass's atoms and volume at 0 K. Springs kept the hot anions from pairing. So fast a quench leaves more disorder than a real glass has, and the composition may really crystallise or unmix.", "cell": "Number 5 of 6. One cell's values scatter about the glass's.", "atoms_in_the_cell": {"B": 27, "Li": 23, "O": 52}, "structure": {"method": "A learned potential's quench, last relaxed in r²SCAN+rVV10 by our DFT code.", "cubic_cell_side_angstrom": 10.056, "positions_angstrom": {"B": [[9.48, 6.99, 6.65], [0.32, 4.72, 1.65], [3.29, 2.34, 9.39], [5.37, 5.81, 3.79], [7.57, 6.3, 3.97], [2.98, 5.41, 3.86], [0.47, 4.29, 9.32], [3.04, 4.77, 9.05], [8.57, 0.67, 4.09], [5.31, 2.01, 3.83], [5.66, 3.33, 5.78], [6.12, 8.88, 6.84], [2.02, 5.98, 5.95], [2.57, 8.41, 0.04], [8.94, 4.95, 5.5], [1.9, 3.47, 3.16], [4.17, 0.15, 9.77], [0.17, 7.95, 9.06], [8.12, 3.95, 0.5], [1.62, 9.04, 2.18], [8.46, 2.04, 1.94], [7.8, 1.65, 9.69], [4.44, 1.64, 1.45], [0.65, 3.89, 6.91], [1.13, 1.75, 8.1], [6.92, 6.03, 9.54], [5.01, 9.99, 5.04]], "Li": [[6.64, 6.4, 1.63], [4.36, 7.37, 5.58], [5.08, 4.41, 7.7], [3.39, 8.28, 7.58], [7.57, 8.8, 9.2], [0.54, 6.93, 3.7], [4.48, 4.01, 1.84], [5.11, 7.0, 8.8], [3.42, 8.21, 3.33], [6.82, 6.67, 6.88], [0.36, 2.13, 5.22], [9.02, 7.24, 1.39], [7.15, 3.92, 3.31], [8.65, 0.42, 7.28], [5.92, 1.49, 7.71], [0.74, 9.16, 5.04], [8.33, 8.91, 5.31], [2.98, 2.78, 5.66], [0.85, 1.47, 2.71], [1.87, 6.45, 8.15], [6.49, 8.73, 3.29], [7.71, 4.02, 7.86], [0.05, 0.23, 0.05]], "O": [[6.57, 7.27, 10.0], [8.65, 5.83, 6.53], [5.21, 2.17, 2.47], [1.71, 4.79, 9.54], [0.19, 0.82, 8.15], [7.45, 10.04, 3.94], [3.62, 5.95, 8.85], [7.57, 5.24, 0.47], [9.8, 7.65, 5.55], [4.84, 8.84, 4.39], [9.35, 8.43, 9.91], [1.54, 5.05, 6.84], [5.72, 5.15, 2.71], [1.92, 1.98, 9.22], [5.21, 7.92, 7.16], [3.0, 4.38, 2.99], [6.42, 3.11, 6.86], [9.93, 3.99, 8.15], [3.64, 2.51, 0.81], [4.46, 3.96, 5.78], [1.59, 8.05, 9.21], [9.44, 0.5, 5.14], [0.24, 5.96, 2.03], [4.51, 1.13, 4.5], [9.72, 4.24, 0.4], [6.57, 5.53, 8.35], [7.75, 7.19, 3.01], [6.16, 2.85, 4.49], [8.41, 5.2, 4.25], [4.17, 1.19, 8.89], [6.33, 6.28, 4.7], [4.59, 0.34, 1.02], [1.89, 2.5, 4.04], [2.6, 7.1, 6.37], [4.06, 6.27, 4.01], [7.72, 3.04, 9.53], [3.68, 8.96, 9.41], [7.33, 0.77, 8.83], [3.69, 3.58, 8.79], [8.44, 1.22, 0.84], [1.35, 2.59, 6.92], [9.94, 7.2, 7.93], [2.56, 8.24, 1.38], [8.04, 3.34, 1.81], [1.09, 0.05, 1.6], [0.88, 3.61, 2.25], [8.97, 1.67, 3.15], [7.45, 8.69, 6.98], [1.55, 8.59, 3.46], [9.75, 3.89, 5.74], [1.86, 5.65, 4.58], [5.6, 0.04, 6.3]]}}, "density": {"method": "The volume that VASP's r²SCAN+rVV10 gave after the learned potential's quench.", "known_error": "It was 4% from the measured density (root mean square) in 45 oxide glasses and dense films.", "g_per_cm3": 2.1}, "thermal_conductivity": {"method": "Calculated by the harmonic theory of Allen and Feldman, in r²SCAN+rVV10 without spin, by our plane-wave PAW DFT code. That relaxed the cell's atoms again at its volume, to 0.003 eV/Å, and found its force constants by perturbation theory, at 500 eV and Γ. They were interpolated to 4×4×4 wavevectors, with the long-ranged forces of the Born charges. A mode's diffusivity sums its couplings to the others by the heat flux, and we gave that sum's delta function a Gaussian's standard deviation of 1.6 meV, which is four spacings of the lower half of the modes. The modes have Bose–Einstein statistics, and the structure is frozen at every temperature. Anharmonicity, the long free paths of sound waves, any electrons' heat and a film's interfaces are left out.", "known_error": "It usually reads low, and it failed its check on films. For about 55 bulk oxide glasses at room temperature, it gave a median 0.8 of the measured value, and 0.65 to 1.1 for eight in ten. About a quarter of those were measured as diffusivities, which we multiplied by our own heat capacities. For 19 oxide and nitride films the median was 0.8 too, but that range was 0.5 to 1.6, and it predicted the changes between one laboratory's films no better than assuming none. In–Zn and In–Ga–Zn oxides read 0.45 to 0.75, and no oxide of Hf or Zr could be checked. Other temperatures are nearly unchecked, and the cold values can be much lower still, as Si₃N₄'s was at 100 K.", "at_300_k_w_per_m_k": 0.805, "along_x_y_and_z_at_300_k_w_per_m_k": [0.751, 0.754, 0.91], "by_temperature_w_per_m_k": {"100 K": 0.383, "150 K": 0.536, "200 K": 0.651, "250 K": 0.738, "300 K": 0.805, "400 K": 0.902, "500 K": 0.967, "600 K": 1.01}}, "dielectric_response": {"method": "Perturbation theory in r²SCAN+rVV10 by our DFT code, on a shifted 2×2×2 mesh, with the ions' part from the harmonic modes at Γ. One soft mode can dominate that part in a cell.", "known_error": "These weren't themselves checked against measurements. In 356 oxide cells both constants were a median 2% above those of a method in VASP, whose static constant erred by about 25% against measured oxides. That one was 1.6 to 1.8 times too high for five of nine films with much La or Zr, and only 0.4 to 0.6 of the four highest measured constants, those of Nb₂O₅, SrTa₂O₆, LaLuO₃ and a bismuth borate.", "electronic_dielectric_constant": 2.4, "static_dielectric_constant": 6.19, "mean_born_charges_e": {"B": 2.12, "Li": 1.04, "O": -1.56}}, "run_times": ["r²SCAN+rVV10 relaxation, perturbation theory with a field and Allen–Feldman sums in our DFT code (102 atoms): 335 s on 16 vCPUs (AMD EPYC)."]}